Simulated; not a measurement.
{"formula": "In2SiS3", "space_group": "P-1", "property": "electronic permittivity and Born charges", "method": {"name": "HSE06 perturbation theory, with the ions held, on the structure from r²SCAN+rVV10", "program": "dft", "known_error": "In our tests of HSE06 on 19 crystals without moments, the electronic permittivity was typically 2% from the measured one, and at worst 35% too low."}, "notes": ["Those differ slightly, which adds to the error of any difference between the runs, and can by itself fail a check.", "The structure's stability wasn't tested in HSE06."], "caution": "Some of these results are doubtful; see the notes after them.", "values": {"electronic_permittivity": null, "refractive_index": null, "principal_refractive_indices": null, "birefringence": null, "reflectance_below_the_gap": null, "electronic_polarisability_Å3_per_formula_unit": null, "electronic_permittivity_tensor": null, "born_charges_e": null}, "structure": {"cell": {"a": 6.379, "b": 6.73, "c": 8.462, "alpha": 107.47, "beta": 94.14, "gamma": 116.65}, "sites": [["In", "2i", 0.0952, 0.361, 0.1767], ["In", "2i", 0.3612, 0.2504, 0.5639], ["Si", "2i", 0.4534, 0.0316, 0.1673], ["S", "2i", 0.1092, 0.9488, 0.2095], ["S", "2i", 0.279, 0.8249, 0.6094], ["S", "2i", 0.4385, 0.728, 0.9718]], "relaxed_in": "r²SCAN+rVV10", "starting_structure": "a guess, made by putting other elements into another crystal's structure, and relaxing or resizing it with learned potentials"}, "ground_state": {"method": "r²SCAN+rVV10", "program": "dft", "energy_above_hull_meV_per_atom": 83, "magnetic_order": "none"}, "notes_on_the_results": {"notes": ["The numbers that follow are only as calculated, and are too unsure to count as results. The response to a field didn't converge with the k-points of our usual mesh, and no finer one was run.", "Electronic permittivity ε∞, with the ions held: principal values of 6.69, 7.28 and 9.30, with a mean of 7.76. Well below the gap and above the vibrations, the mean gives a refractive index of 2.785, and the birefringence is 0.462.", "Born charges in e, as means over directions: In1 +2.29 (principal values +2.11, +2.26 and +2.51), In2 +2.10 (principal values +1.40, +2.26 and +2.64), Si +2.47 (principal values +1.39, +2.48 and +3.55), S1 −2.66 (principal values −3.90, −2.48 and −1.59), S2 −2.38 (principal values −3.10, −2.41 and −1.63), S3 −1.83 (principal values −2.42, −1.64 and −1.42).", "Where the gap without exact exchange is narrow or closed, as it is here, HSE06's electronic permittivity can be far off.", "The remaining notes are on the crystal's structure and ground state.", "The crystal's strongest bonds, judged by their lengths, formed layers before its relaxation, and now form a three-dimensional network.", "At its size, the gap in r²SCAN+rVV10 is typically 20 to 40% too narrow, by our tests, and can be under half the real one."]}, "run_times": {"this_property": ["HSE06 single point (12 atoms, 32 k-points): 20 s on 16 vCPUs (AMD EPYC).", "HSE06 DFPT permittivity and Born charges with their ground state (12 atoms, 32 k-points): 15 min on 32 vCPUs (AMD EPYC).", "r²SCAN DFPT permittivity and Born charges with their ground state (12 atoms, 32 k-points): 61 s on 16 vCPUs (AMD EPYC).", "r²SCAN DFPT permittivity and Born charges with their ground state (12 atoms, 90 k-points, 245-point k-mesh for the density and further k-points of its own for the field's response): 2.7 min on 16 vCPUs (AMD EPYC).", "Together these used 8.9 vCPU-hours."]}}